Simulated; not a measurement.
{"formula": "Mo3Te2Se4", "space_group": "P3m1", "property": "band gap", "method": {"name": "HSE06, without phonons or spin–orbit coupling, but for the values that name the coupling", "program": "dft", "known_error": "In our tests on 27 semiconductors to which it gave under 1 eV, HSE06 missed the measured gap by 0.2 eV on average."}, "notes": ["The change that spin–orbit coupling makes to the gap is from HSE06 made self-consistent with it.", "In our tests on 16 gaps under 4 eV, HSE06 with the coupling was 0.2 eV narrower than measured on average, and it can be 1 eV narrower in an ionic crystal."], "values": {"band_gap_eV": 0.87, "gap_type": "indirect", "valence_top_at": "L", "conduction_bottom_at": "K", "least_direct_gap_eV": 0.95, "least_direct_gap_at": "H", "band_gap_with_spin_orbit_eV": 0.76, "gap_type_with_spin_orbit": "direct, or nearly so", "least_direct_gap_with_spin_orbit_eV": 0.76}, "structure": {"cell": {"a": 3.378, "c": 20.849}, "sites": [["Mo", "1a", 0, 0, 0], ["Mo", "1a", 0, 0, 0.3601], ["Mo", "1b", "1/3", "2/3", 0.6709], ["Te", "1b", "1/3", "2/3", 0.0891], ["Te", "1b", "1/3", "2/3", 0.9109], ["Se", "1a", 0, 0, 0.5925], ["Se", "1a", 0, 0, 0.7493], ["Se", "1b", "1/3", "2/3", 0.2817], ["Se", "1b", "1/3", "2/3", 0.4384]], "relaxed_in": "r²SCAN+rVV10", "starting_structure": "a calculated one from the Alexandria database"}, "ground_state": {"method": "r²SCAN+rVV10", "program": "dft", "energy_above_hull_meV_per_atom": 37, "band_gap_eV": 0.61, "band_gap_with_spin_orbit_eV": 0.55, "magnetic_order": "none"}, "run_times": {"this_property": ["HSE06 single point with band energies, 2 runs (9 atoms): 20 s (25 k-points, bands at 3 k-points) and 70 s (144 k-points, bands at 5 k-points) on 16 vCPUs (AMD EPYC).", "HSE06 single point (9 atoms, 144 k-points): 32 s on 16 vCPUs (AMD EPYC).", "HSE06+SOC single point with band energies (9 atoms, 25 k-points, bands at 3 k-points): 2.7 min on 16 vCPUs (AMD EPYC).", "Together these used 76 vCPU-minutes."]}}